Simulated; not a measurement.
{"formula": "AsSeS", "space_group": "P2_1", "property": "effective masses", "method": {"name": "r²SCAN+rVV10 without spin–orbit coupling or phonons, as the bare bands' conductivity masses, averaged over each edge's carriers at 300 K", "program": "The DFT code and BoltzTraP2 26.3.1", "known_error": "In our tests against HSE06 with spin–orbit coupling, r²SCAN's mean masses were 8% off for the electrons of 12 semiconductors and 13% off for the holes of nine, which were mostly too light."}, "notes": ["A carrier's mass is the harmonic mean over directions.", "The distance to the next band is the least at one k-point, among the states within 0.1 eV of the edge.", "Coordinates of k are in the reciprocal axes of the conventional cell.", "The remaining notes are on the crystal's structure and ground state.", "The gap in r²SCAN+rVV10 is typically 20 to 30% too narrow, by our tests."], "caution": "The crystal's structure or ground state is in some doubt; see the notes after the results.", "values": {"electron_mass_mₑ": 0.88, "electron_masses_by_direction_mₑ": {"normal to the bc plane": 0.69, "along c": 0.88, "along b": 1.2}, "electron_density_of_states_mass_mₑ": 2.0, "effective_density_of_conduction_states_at_300_K_per_cm3": 7.3e+19, "conduction_bottom_at": "zone-boundary point k = (0.5, 0, −0.5)", "distance_to_the_next_conduction_band_eV": 0.1, "hole_mass_mₑ": 1.0, "hole_masses_by_direction_mₑ": {"along a": 0.48, "normal to the ab plane": 1.9, "along b": 2.5}, "hole_density_of_states_mass_mₑ": 2.0, "effective_density_of_valence_states_at_300_K_per_cm3": 7e+19, "valence_top_at": "near k = (0, 0.35, 0)", "distance_to_the_next_valence_band_eV": 0.0}, "structure": {"cell": {"a": 6.556, "b": 7.584, "c": 6.626, "beta": 103.28}, "sites": [["As", "2a", 0.2211, 0, 0.3052], ["As", "2a", 0.2375, 0.5078, 0.1132], ["Se", "2a", 0.1043, 0.4035, 0.6061], ["Se", "2a", 0.3041, 0.6287, 0.7955], ["S", "2a", 0.1144, 0.0592, 0.9633], ["S", "2a", 0.3796, 0.7331, 0.324]], "relaxed_in": "r²SCAN+rVV10", "starting_structure": "a calculated one from the Alexandria database"}, "ground_state": {"method": "r²SCAN+rVV10", "program": "dft", "energy_above_hull_meV_per_atom": 82, "magnetic_order": "none"}, "notes_on_the_results": {"notes": ["The remaining notes are on the crystal's structure and ground state.", "The crystal's relaxation moved far from the starting structure."]}, "run_times": {"this_property": ["r²SCAN+rVV10 single point with band energies, 6 runs (12 atoms, 36 k-points): from 13 s (bands at 53 k-points) to 26 s (bands at 292 k-points) on 16 vCPUs (AMD EPYC), summing to 2.1 min.", "r²SCAN+rVV10 single point with band energies (12 atoms, 36 k-points, bands at 1 k-point): 11 s on 4 vCPUs (AMD EPYC).", "BoltzTraP2, band interpolation and Boltzmann transport (12 atoms, 5 bands, 747 irreducible k-points): 23 s on 4 vCPUs (AMD EPYC).", "Together these used 36 vCPU-minutes."]}}